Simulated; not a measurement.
{"formula": "In2ZrF6", "space_group": "C2/m", "property": "phonon spectrum", "method": {"name": "harmonic phonons by finite displacements in r²SCAN+rVV10", "program": "Our DFT code for the forces and phonopy 4.13 for the interpolation, with our own scripts for the force constants and sums", "known_error": "In our tests of r²SCAN, 11 of 136 crystals with a measured structure had an imaginary mode, and in 7 crystals whose lowest mode was at 20i to 73i cm⁻¹, VASP's lay within 9 cm⁻¹ of it."}, "notes": ["The force constants are from frozen waves at 6 distinct wavevectors, on a superlattice that is at least 10 Å across.", "The LO–TO splitting is from Born charges and ε∞ found by perturbation theory in our DFT code with r²SCAN.", "The optical frequencies at Γ are without the shift of the longitudinal modes.", "The zone's boundary is listed only where a wave doubles the cell.", "A negative frequency is an imaginary one.", "Wavevectors q are in the reciprocal axes of the conventional cell.", "The remaining notes are on the crystal's structure and ground state.", "The gap of a halide in r²SCAN+rVV10 is typically 25 to 35% too narrow, by our tests."], "caution": "Some of these results are doubtful; see the notes after them.", "values": {"has_imaginary_modes": true, "most_imaginary_frequency_cm-1": -21, "most_imaginary_at": "Γ", "highest_frequency_cm-1": 586, "optical_frequencies_at_gamma_cm-1": [-21, 54, 61, 64, 73, 76, 85, 91, 95, 104, 148, 162, 169, 178, 203, 209, 214, 226, 429, 443, 450, 464, 488, 581], "highest_longitudinal_frequency_at_gamma_cm-1": 582, "frequencies_at_zone_boundary_cm-1": {"q = (1, 0, 0)": [-2, 37, 46, 48, 51, 57, 67, 78, 78, 84, 95, 103, 109, 119, 142, 189, 190, 207, 213, 232, 234, 429, 449, 463, 468, 494, 581], "q = (1/2, 1/2, 1/2)": [8, 42, 46, 52, 54, 62, 67, 69, 81, 86, 90, 103, 111, 129, 154, 175, 201, 201, 217, 224, 242, 425, 457, 468, 481, 505, 572], "q = (0, 0, 1/2)": [16, 19, 28, 38, 39, 55, 64, 79, 80, 80, 91, 97, 112, 152, 164, 170, 176, 196, 227, 227, 241, 429, 450, 452, 455, 582, 582], "q = (1, 0, 1/2)": [31, 33, 46, 48, 56, 70, 72, 72, 88, 94, 95, 104, 104, 110, 130, 190, 198, 201, 214, 231, 258, 432, 443, 468, 470, 480, 578], "q = (1/2, 1/2, 0)": [33, 48, 51, 57, 61, 67, 68, 78, 79, 87, 89, 96, 119, 140, 149, 174, 195, 205, 208, 220, 232, 428, 461, 465, 471, 532, 573]}, "dispersion_cm-1": {"(ζ, 0, 0)": {"ζ = 0": [-21, 0, 0, 0, 61, 64, 71, 73, 85, 91, 95, 104, 111, 148, 162, 169, 193, 203, 210, 214, 226, 443, 450, 464, 479, 519, 581], "ζ = 5/12*": [-41, 41, 50, 56, 58, 59, 61, 69, 81, 84, 90, 98, 105, 148, 153, 179, 196, 203, 211, 226, 231, 437, 439, 473, 487, 509, 582], "ζ = 1/2*": [-39, 47, 48, 56, 57, 59, 64, 70, 78, 80, 97, 97, 103, 142, 152, 182, 193, 207, 211, 229, 232, 434, 441, 473, 488, 504, 582], "ζ = 1": [-2, 37, 46, 48, 51, 57, 67, 78, 78, 84, 95, 103, 109, 119, 142, 189, 190, 207, 213, 232, 234, 429, 449, 463, 468, 494, 581]}, "(0, ζ, 0)": {"ζ = 0": [-21, 0, 0, 0, 54, 61, 64, 76, 85, 91, 95, 104, 145, 148, 166, 178, 195, 203, 209, 214, 226, 429, 443, 450, 488, 580, 581], "ζ = 1/12*": [-21, 6, 9, 13, 54, 61, 63, 77, 85, 91, 96, 104, 144, 147, 165, 178, 195, 203, 208, 214, 226, 429, 444, 450, 488, 577, 583], "ζ = 1/2*": [13, 43, 50, 55, 56, 60, 68, 73, 87, 88, 91, 95, 129, 139, 142, 178, 198, 204, 210, 218, 229, 430, 443, 465, 473, 536, 585], "ζ = 1": [-2, 37, 46, 48, 51, 57, 67, 78, 78, 84, 95, 103, 109, 119, 142, 189, 190, 207, 213, 232, 234, 429, 449, 463, 468, 494, 581]}, "(0, 0, ζ)": {"ζ = 0": [-21, 0, 0, 0, 54, 61, 64, 73, 85, 91, 95, 104, 114, 162, 169, 175, 183, 203, 214, 226, 241, 429, 443, 450, 464, 581, 582], "ζ = 1/8*": [-21, 5, 12, 15, 52, 62, 63, 74, 84, 90, 95, 104, 113, 162, 169, 175, 178, 202, 217, 226, 241, 429, 444, 450, 463, 581, 582], "ζ = 1/4*": [-18, 12, 20, 28, 48, 60, 63, 76, 82, 86, 93, 102, 111, 163, 167, 169, 175, 199, 222, 226, 242, 429, 446, 451, 461, 581, 582], "ζ = 1/2": [16, 19, 28, 38, 39, 55, 64, 79, 80, 80, 91, 97, 112, 152, 164, 170, 176, 196, 227, 227, 241, 429, 450, 452, 455, 582, 582]}}, "density_of_states": {"bin_width_cm-1": 40, "percent_of_modes": [6, 24, 17, 7, 7, 14, 1, 0, 0, 0, 4, 9, 4, 1, 4], "percent_imaginary": 0.9}, "mean_frequency_cm-1": null, "zero_point_energy_meV_per_atom": null, "vibrational_entropy_J_per_K_mol_atoms": null, "isochoric_heat_capacity_J_per_K_mol_atoms": null}, "structure": {"cell": {"a": 6.785, "b": 7.546, "c": 6.791, "beta": 109.5}, "sites": [["In", "4i", 0.3603, 0, 0.6683], ["Zr", "2a", 0, 0, 0], ["F", "4i", 0.3088, 0, 0.0281], ["F", "8j", 0.0492, 0.1864, 0.2216]], "relaxed_in": "r²SCAN+rVV10", "starting_structure": "a calculated one from the Alexandria database"}, "ground_state": {"method": "r²SCAN+rVV10", "program": "our DFT code", "energy_above_hull_meV_per_atom": 68, "magnetic_order": "none"}, "notes_on_the_results": {"notes": ["There are imaginary modes at 2 of the 6 wavevectors that were calculated. The lowest calculated mode is 21i cm⁻¹ at Γ. It has 100% of its kinetic energy on F. F moves furthest. So the crystal would probably distort at 0 K, unless zero-point motion prevents it. Heat can make such a structure stable, which harmonic phonons can't show. The interpolation between the waves goes down to 45i cm⁻¹, which may be its own error.", "The sums over the modes don't count as values, since they need every mode to be real. With every imaginary mode, which is 0.9% of all, taken as a real one of the same size, the sums over the zone give a mean frequency of 197 cm⁻¹, a zero-point energy of 36.7 meV per atom, and at 298 K an entropy of 37.2 and a heat capacity of 22.3 J/(K·mol of atoms). The lowest gap in the spectrum runs from 258 to 425 cm⁻¹.", "The dispersion's lines are in the reciprocal axes of the conventional cell, and run from Γ up to the wave that doubles the primitive cell. A point with * is interpolated, which is least sure for the lowest branches, and can make a real mode imaginary. At ζ = 0 the longitudinal modes have their shift for that direction. A mode with * that lies below the lowest calculated one may be the interpolation's own error. Here the interpolation may well make the lowest modes too soft."]}, "run_times": {"this_property": ["Our DFT code, r²SCAN+rVV10 single point, 19 runs (9 atoms, 128 k-points): 14 to 24 s each on 4 vCPUs (AMD EPYC), summing to 6.8 min.", "Our DFT code, r²SCAN+rVV10 single point, 57 runs (18 atoms): from 8 s to 19 s (both of those: 64 k-points) on 16 vCPUs (AMD EPYC), summing to 11 min.", "Our DFT code, r²SCAN DFPT permittivity and Born charges with their ground state (9 atoms, 63 k-points, further k-points of its own for the field's response): 14 s on 16 vCPUs (AMD EPYC).", "phonopy, phonon spectrum and thermal properties from given force constants (9 atoms): 3 s on 4 vCPUs (AMD EPYC).", "phonopy, phonon density of states from given force constants (9 atoms): 2 s on 4 vCPUs (AMD EPYC).", "phonopy, phonon dispersion from given force constants (9 atoms): 1 s on 4 vCPUs (AMD EPYC).", "Together these used 3.5 vCPU-hours."]}}